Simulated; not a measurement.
{"fragment": "Al(N(CH3)2)2Cl", "formula": "AlC4H12N2Cl", "face": "θ-CuAl₂(001)", "about": "Part of a network of reactions for the thermal atomic layer deposition of CuAl2 on itself. The slab was cut from the crystal at rev-vdW-DF2's lattice (a = 6.044, c = 4.870 Å), and is 7.1 Å thick, with its lowest 55% of atoms held and Al outermost. In rev-vdW-DF2 it had the lowest surface energy of 29 endings of 9 low-index faces that aren't polar, each in its smallest cell, at chemical potentials midway between those of the film's equilibria with its two neighbouring solids. In rev-vdW-DF2's tests of this slab with Cl, CO and an adatom, a finer k-mesh than the energies' moved an energy of adsorption by up to 0.07 eV (5.8%), a wider cell (where the site was the same) by 0.02 eV (1.8%), and more held layers by 0.10 eV (8.0%), where the percentages are of those energies' mean size. The film is taken to be this form of the crystal, though it may grow in another, or be amorphous.", "method": "Plane-wave PAW DFT. rev-vdW-DF2 made the structures and vibrations, from starts that learned potentials proposed, and r²SCAN+rVV10, optB88-vdW and RPBE are single points on those structures. optB88-vdW is close kin to rev-vdW-DF2, so their agreement shows little, and RPBE has no dispersion, so it binds large fragments too weakly. A star marks what is adsorbed. Each fragment is alone in its cell on a clean face, where a film that grows is crowded and rough. Energies are electronic, with no zero-point energy unless they say so. The slab is Al64Cu24, with its lowest 48 atoms held, in a cell of 1.46 nm² by 25 Å, with a dipole correction. Its k-mesh is 3×3 for structures and 3×3 for energies, which are extrapolated from a Gaussian smearing of 0.2 eV. Each energy had a search for lower electronic states. rev-vdW-DF2's also tested for a magnet, and the other methods have spin only where it found one. Free molecules and solids were relaxed in rev-vdW-DF2 too, in cells and meshes of their own, and each method has one cutoff for them and the slab. Atoms count as bonded within 1.22 times the sum of their covalent radii plus 0.1 Å, and hollows of different stacking aren't told apart. Wavenumbers are with the slab held still, so by the reduced mass the stretch of a bond to one of its atoms is too low, by up to about half where that atom is much the lighter.", "search": "The learned potential PET-MAD relaxed 112 starts, which were made by docking it at random sites. It then tried 96 changes to the lowest. Another learned potential relaxed 144 more starts. DFT relaxed 5 of the proposed structures.", "known_errors": ["Against 9 binding energies of H, O and small molecules on Ru, Rh and Ir, derived from measurements, the mean absolute error was 0.33 eV (29% of the mean size) in rev-vdW-DF2, 0.49 (43%) in r²SCAN+rVV10, 0.33 (29%) in optB88-vdW and 0.29 (25%) in RPBE. In rev-vdW-DF2, all of them were too strong. RPBE's error is mostly that of NH₃ and two alkanes, which it binds too weakly or not at all. In rev-vdW-DF2, 7 differences between them of over 0.2 eV (0.61 on average) were 25% off, and 100% had the right sign. So rev-vdW-DF2 missed our pass mark (0.2 eV and 25%, with differences under 50% off and 85% right in sign). Trends between faces are barely tested. No measured case had a halogen, a precursor or a large ligand, or was on Mo or a compound.", "In all 26 whole reactions that were checked against tabulated enthalpies (of metal halides, carbonyls and RuO₄), all four methods put the way from the gaseous precursor to the film too far uphill, by a mean 1.6 to 1.9 eV a molecule (47% to 57% of the mean size). Their spread doesn't show this error, and how it's shared among the steps is unknown.", "A random 75 early fragments were searched again, about three times as hard and from another seed. In rev-vdW-DF2 that found a state over 0.1 eV lower (3% of a mean formation energy) in 6 of them, by at most 0.8 eV. The larger ones among them had had about 50 to 65 starts on PET-MAD, where later ones have 112."], "first_starts_that_became_something_else_on_PET-MAD": {"Al(N(CH3)2)2* + Cl*": 5}, "adsorption_energy_eV": {"reaction": "Al(N(CH3)2)2Cl(g) → Al(N(CH3)2)2Cl*", "rev-vdW-DF2": -2.8, "r²SCAN+rVV10": -3.05, "optB88-vdW": -2.89, "RPBE": -1.32, "range": "1.73 eV, 69% of their mean size (0.25 eV without RPBE)", "signs": "agree"}, "formation_energy_eV": {"reaction": "Al(solid) + 4 CH4(g) + 2 NH3(g) + HCl(g) → Al(N(CH3)2)2Cl* + 5.5 H2(g)", "rev-vdW-DF2": -0.61, "r²SCAN+rVV10": -0.41, "optB88-vdW": -1.03, "RPBE": 1.87, "range": "2.90 eV, 296% of their mean size (0.62 eV without RPBE)", "signs": "differ, but only by RPBE's"}, "desorption": {"about": "Whole, by detailed balance with an ideal gas, assuming that every collision sticks with no barrier, on 15 sites a nm². It may react sooner. The adsorbate's atoms vibrate harmonically on a rigid slab, with imaginary modes and those under 50 cm⁻¹ raised to that, which understates the entropy of what is loosely bound.", "°C": [200, 300, 400], "rev-vdW-DF2_zero_point_change_on_adsorbing_eV": 0.06, "free_energy_of_adsorption_at_10_Pa_eV": {"rev-vdW-DF2": [-1.2, -0.88, -0.56], "r²SCAN+rVV10": [-1.45, -1.13, -0.81], "optB88-vdW": [-1.29, -0.97, -0.65], "RPBE": [0.28, 0.6, 0.91]}, "log10_rate_constant_per_s": {"rev-vdW-DF2": [-8.9, -3.9, -0.4], "r²SCAN+rVV10": [-11.6, -6.2, -2.3], "optB88-vdW": [-10.0, -4.8, -1.2], "RPBE": [6.8, 9.0, 10.6], "range": [18.4, 15.2, 12.9], "range_without_RPBE": [2.7, 2.3, 1.9]}}, "in_rev-vdW-DF2": {"bonded": "Al to 3 Al; N to 1 Al (×2)", "bonds_to_the_slab_Å": {"Al1–Al(s)": [2.63, 2.89, 3.1], "N6–Al(s)": [2.03], "N15–Al(s)": [2.01]}, "own_bonds_Å": {"Al1–N6": 1.95, "C2–N6": 1.48, "N6–C7": 1.49, "Al1–N15": 1.96, "C11–N15": 1.49, "N15–C16": 1.48, "Al1–Cl20": 2.16}, "bader_charge_e": "not given, as its basins were doubtful", "work_function_eV": {"clean": 4.06, "with_it": 3.85}, "largest_move_of_a_slab_atom_Å": 0.64, "wavenumbers_cm-1": "51 61 75 88 144 153 167 189 206 212 214 230 250 252 288 294 325 358 381 446 451 481 526 542 874 878 1006 1009 1071 1076 1080 1087 1133 1137 1197 1200 1378 1383 1405 1409 1412 1418 1426 1428 1432 1442 1451 1458 2880 2892 2906 2909 2958 2962 2966 2967 2989 3000 3010 3027", "poses_and_their_eV_above_it_on_the_structures_mesh": [["Al to 3 Al; N to 1 Al (×2)", 0.0], ["Al to 3 Al; N to 1 Al (×2)", 0.14], ["Al to 2 Al; N to 1 Al (×2)", 0.2], ["Al to 2 Al; N to 1 Al (×2)", 0.28], ["Al to 2 Al and 1 Cu; N to 1 Al (×2)", 0.5]], "structure_Å": "Al1 0.00 0.00 2.32; C2 1.25 2.59 3.06; H3 0.99 2.38 4.11; H4 0.48 3.23 2.61; H5 2.20 3.17 3.05; N6 1.42 1.34 2.28; C7 2.65 0.68 2.79; H8 2.78 -0.31 2.32; H9 2.59 0.54 3.88; H10 3.53 1.30 2.56; C11 -2.75 -0.19 2.82; H12 -2.65 -0.30 3.91; H13 -2.55 -1.18 2.37; H14 -3.78 0.10 2.57; N15 -1.78 0.82 2.31; C16 -2.02 2.07 3.08; H17 -1.48 2.91 2.63; H18 -3.09 2.32 3.07; H19 -1.70 1.95 4.13; Cl20 0.17 -1.06 4.20; Al(s) 0.35 -1.16 -0.01; Al(s) 1.58 1.73 0.29; Al(s) -1.83 0.99 0.31"}, "run_times": ["a search for a fragment's poses with the learned potential PET-MAD (108 atoms): 555 s on 16 vCPUs (AMD EPYC).", "relaxations with a learned potential, and not DFT (108 atoms): 26 s on one shared H100.", "rev-vdW-DF2 relaxation of a slab, 6 runs (88 to 108 atoms): 45 to 1,263 s each on 16 vCPUs (AMD EPYC, Intel Xeon).", "rev-vdW-DF2 single point on a slab, with a search for lower electronic states, 3 runs (88 to 108 atoms): 29 to 253 s each on 16 vCPUs (AMD EPYC).", "r²SCAN+rVV10 single point on a slab, with a search for lower electronic states, 2 runs (88 to 108 atoms): 112 to 159 s each on 16 vCPUs (AMD EPYC).", "optB88-vdW single point on a slab, with a search for lower electronic states, 2 runs (88 to 108 atoms): 32 to 49 s each on 16 vCPUs (AMD EPYC).", "RPBE single point on a slab, with a search for lower electronic states, 2 runs (88 to 108 atoms): 34 to 40 s each on 16 vCPUs (AMD EPYC).", "rev-vdW-DF2 force constants of an adsorbate by finite differences in the DFT code, 4 runs (108 atoms): 771 to 2,903 s each on 16 vCPUs (AMD EPYC, Intel Xeon)."]}